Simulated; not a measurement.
{"formula": "CsAtCl2", "space_group": "R-3m", "property": "spin–orbit splittings at the band edges", "method": {"name": "r²SCAN with spin–orbit coupling", "program": "dft", "known_error": "In our tests on 11 semiconductors with no atom heavier than tellurium, r²SCAN's split-off energies were typically 5% under the measured ones (in Carrier and Wei, arXiv:cond-mat/0403409), while its gaps are usually too narrow, and its spin splittings have had only one test against measurement (Sakano et al., arXiv:1205.3005)."}, "notes": ["The bands, and so the gap, were made self-consistent with spin–orbit coupling, with no atom moved.", "The crystal has an inversion, which with time reversal keeps every level twofold, so no band's spins are split.", "Coordinates of k are in the reciprocal axes of the conventional cell.", "The remaining notes are on the crystal's structure and ground state.", "Nearly all the compounds of At from which the hull is built are copies of like elements' compounds, so a missing competing phase is likelier than usual.", "Spin–orbit coupling, left out unless a result names it, is strong in At. In our r²SCAN tests it raised four astatides' formation energies by 0.2 eV per At atom, lowered KAtF₄'s by as much, and narrowed the astatides' gaps by up to 0.9 eV.", "The gap of a halide in r²SCAN+rVV10 is typically 25 to 35% too narrow, by our tests.", "With spin–orbit coupling a gap in r²SCAN+rVV10 is usually too narrow, so it needn't be nearer the real one than the gap without."], "values": {"r²SCAN_gap_without_the_coupling_eV": 2.29, "r²SCAN_gap_with_the_coupling_eV": 1.97, "valence_top_at": "zone-boundary point k = (0, 0, 1.5)", "conduction_bottom_at": "near k = (0, 0, 0.66)", "valence_spin_splitting_meV": 0, "valence_spin_splitting_coefficient_α_eV_Å": 0, "conduction_spin_splitting_meV": 0, "conduction_spin_splitting_coefficient_α_eV_Å": 0}, "structure": {"cell": {"a": 6.262, "c": 12.525}, "sites": [["Cs", "3a", 0, 0, 0], ["At", "3b", 0, 0, 0.5], ["Cl", "6c", 0, 0, 0.2902]], "relaxed_in": "r²SCAN+rVV10", "starting_structure": "a guess, made by putting other elements into another crystal's structure, with its cell estimated from like compounds, by learned potentials and a fit to DFT's volumes"}, "ground_state": {"method": "r²SCAN+rVV10", "program": "dft", "energy_above_hull_meV_per_atom": 0, "magnetic_order": "none"}, "notes_on_the_results": {"notes": ["Without the coupling, neither edge is a threefold level that lies clear of the other bands, so no split-off energy is given."]}, "run_times": {"this_property": ["r²SCAN single point, 2 runs (4 atoms): 4 s (4×4×4 k-mesh) and 7 s (7×7×7 k-mesh) on 4 vCPUs (Intel Xeon).", "r²SCAN single point with band energies, 4 runs (4 atoms, 4×4×4 k-mesh): from 2 s to 4 s (both of those: bands at 19 k-points) on 4 vCPUs, summing to 14 s.", "r²SCAN+SOC single point with band energies (4 atoms, 4×4×4 k-mesh, with a search for the band edges over many further k-points): 37 s on 16 vCPUs (Intel Xeon).", "Together these used 12 vCPU-minutes."]}}